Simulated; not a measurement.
{"material": "amorphous Al₀.₉Zn₀.₁O₁.₂₄N₀.₁₄ on 4H-SiC", "family": "amorphous insulators on GaN and silicon carbide", "design": {"channel": "4H-SiC", "host": "Al", "guest": "Zn", "share": 0.1, "nitrogen": 0.1}, "what": "one cell of amorphous Al₀.₉Zn₀.₁O₁.₂₄N₀.₁₄", "formula": "Al47Zn5N7O65", "method": "Quenched from the melt with the learned potential PET-MAD, which also gave the vibrations, and relaxed with its cell in r²SCAN (our DFT code). The gap with vibrations is from one snapshot, so its difference from the gap at rest is noisy. A gap is at Γ. It passes over one filled level for every 20 anions, and up to as many empty ones that are spread over fewer than ten atoms. The optical permittivity is from r²SCAN in VASP.", "check_against_measurements": {"summary": "Barriers for holes were compared with 18 photoemission values from three groups, mostly of simple oxides on GaN. A change of insulator within one group's values was 0.63 eV off, against 1.03 eV for predicting no change, but among the metal oxides alone it was hardly better than predicting no change. Barriers for electrons failed the same check (1.6 eV off, no better than no change), and oxynitrides, the interface's own dipole and the other properties are unchecked.", "properties": {"barrier for holes": {"bar": "missed, with an error in a change of 0.63 eV, where 0.5 was allowed and predicting no change gives 1.03", "least_change_taken_as_resolved": "0.65 eV"}}, "failed": {"barrier for electrons": "an error in a change of 1.63 eV, against a bar of 0.50 and 1.60 for predicting no change"}}, "known_limit": "Against 12 measured cases on GaN and SiC, ten of this method's conduction edges were within about 0.8 eV, as often high as low. MgO's was about 3 eV too low, and that of an oxide of Al and Ti 1.5 eV too high. So a change in the barrier for electrons between insulators was no better than predicting none.", "caveats": ["By our own rule, a cell is partly crystallised if its cations' strongest Bragg peak is over half a perfect crystal's. Glassy ones have 0.15 to 0.4 of it, and some lie between.", "The hybrid's gaps of these glasses can miss those of real films by about 2 eV either way. Silica's is 9.9 eV against a measured 8.9 (Afanas'ev and Stesmans, 2000), and MgO's barriers on GaN are 2.3 eV for holes and 0.1 for electrons, against a measured 1.2 and 2.8 (Supardan and colleagues, 2019)."], "quench_ps": 13.8, "partly_crystallised": false, "gap_ev": {"r2scan": 3.908, "hse06": 4.926, "dielectric_dependent_pbe0": 6.513, "dielectric_dependent_pbe0_with_vibrations": 6.193}, "cations": {"Al": {"anions_around": 4.319, "median_bond_angstrom": 1.801}, "Zn": {"anions_around": 3.6, "median_bond_angstrom": 1.994}}, "largest_force_left_ev_angstrom": 0.035, "structure_from_learned_potential": {"lattice_angstrom": [[11.254, 0.0, 0.0], [0.0, 11.254, 0.0], [0.0, 0.0, 11.254]], "sites_fractional": [["Al", 0.3163, 0.2643, 0.2254], ["Al", 0.5775, 0.4686, 0.4495], ["O", 0.0165, 0.9328, 0.9478], ["Al", 0.3452, 0.0501, 0.6058], ["N", 0.7047, 0.4087, 0.3689], ["O", 0.6455, 0.8682, 0.172], ["O", 0.8611, 0.8362, 0.6324], ["Al", 0.0094, 0.8577, 0.5797], ["Al", 0.7495, 0.2091, 0.6986], ["O", 0.7265, 0.9293, 0.9435], ["Al", 0.6608, 0.3006, 0.2499], ["O", 0.9507, 0.5101, 0.85], ["Al", 0.0861, 0.4362, 0.9078], ["O", 0.4908, 0.0864, 0.6611], ["N", 0.6098, 0.8312, 0.7252], ["O", 0.4427, 0.5074, 0.367], ["Al", 0.8714, 0.6575, 0.6293], ["Al", 0.2204, 0.6513, 0.9038], ["O", 0.1533, 0.8176, 0.13], ["Al", 0.3533, 0.7899, 0.4781], ["O", 0.2173, 0.7706, 0.5586], ["O", 0.9862, 0.0387, 0.5522], ["O", 0.0959, 0.2785, 0.5174], ["O", 0.3391, 0.103, 0.2706], ["Al", 0.2091, 0.195, 0.9688], ["Al", 0.1545, 0.6186, 0.5791], ["O", 0.9551, 0.2382, 0.238], ["O", 0.7102, 0.3998, 0.1388], ["Al", 0.4568, 0.6826, 0.0166], ["O", 0.3554, 0.5932, 0.945], ["O", 0.7194, 0.1524, 0.2191], ["Al", 0.0914, 0.1278, 0.4789], ["Al", 0.5977, 0.4297, 0.8175], ["Zn", 0.7963, 0.5255, 0.2496], ["O", 0.0965, 0.9109, 0.7063], ["Al", 0.101, 0.5863, 0.1586], ["O", 0.4875, 0.7697, 0.3586], ["O", 0.8754, 0.4908, 0.6168], ["Al", 0.4948, 0.1022, 0.2429], ["Al", 0.9786, 0.6773, 0.3788], ["O", 0.4145, 0.7945, 0.1237], ["O", 0.0895, 0.0501, 0.3341], ["O", 0.8668, 0.1435, 0.0166], ["Al", 0.0349, 0.0099, 0.808], ["O", 0.7699, 0.6629, 0.7575], ["Al", 0.393, 0.5282, 0.2166], ["O", 0.3716, 0.2127, 0.9701], ["Al", 0.6142, 0.479, 0.0502], ["O", 0.7035, 0.4992, 0.9181], ["O", 0.1182, 0.5731, 0.996], ["N", 0.876, 0.9608, 0.1704], ["O", 0.3535, 0.3973, 0.1411], ["Zn", 0.3653, 0.5578, 0.6837], ["Al", 0.3674, 0.3748, 0.9861], ["O", 0.2746, 0.8546, 0.3407], ["Al", 0.8409, 0.0883, 0.5194], ["O", 0.6955, 0.6716, 0.2843], ["O", 0.2497, 0.0295, 0.9973], ["O", 0.4874, 0.3568, 0.5277], ["Al", 0.9637, 0.9529, 0.3166], ["Al", 0.867, 0.1378, 0.1689], ["Al", 0.1601, 0.9001, 0.0017], ["O", 0.0226, 0.6941, 0.6278], ["Al", 0.4844, 0.2475, 0.6513], ["O", 0.5078, 0.0388, 0.1028], ["Al", 0.7219, 0.8988, 0.6297], ["Al", 0.2255, 0.8161, 0.7233], ["O", 0.8182, 0.7186, 0.9717], ["O", 0.0893, 0.379, 0.7449], ["Zn", 0.1142, 0.4131, 0.3862], ["O", 0.5137, 0.4053, 0.951], ["O", 0.8487, 0.6617, 0.4685], ["O", 0.2715, 0.3312, 0.3595], ["O", 0.6722, 0.845, 0.4861], ["N", 0.5234, 0.5901, 0.134], ["O", 0.6288, 0.5987, 0.5302], ["O", 0.8612, 0.287, 0.7865], ["O", 0.4282, 0.7041, 0.5912], ["O", 0.3188, 0.2279, 0.6509], ["O", 0.0884, 0.5787, 0.4349], ["Zn", 0.8737, 0.7709, 0.13], ["Al", 0.354, 0.4132, 0.461], ["O", 0.0956, 0.1491, 0.8621], ["Al", 0.281, 0.7775, 0.205], ["Al", 0.0535, 0.3081, 0.1448], ["Al", 0.4921, 0.9474, 0.7494], ["O", 0.417, 0.9368, 0.5044], ["O", 0.0892, 0.4402, 0.214], ["O", 0.7337, 0.0544, 0.6299], ["Al", 0.723, 0.9885, 0.2564], ["Al", 0.5865, 0.9154, 0.0254], ["O", 0.4925, 0.9771, 0.9002], ["O", 0.0045, 0.8326, 0.4129], ["O", 0.2177, 0.6457, 0.745], ["O", 0.8262, 0.2373, 0.5573], ["O", 0.2212, 0.8066, 0.8913], ["O", 0.3352, 0.9329, 0.7167], ["O", 0.2315, 0.0621, 0.5002], ["O", 0.827, 0.0133, 0.3836], ["O", 0.0075, 0.3259, 0.9926], ["Al", 0.2429, 0.0073, 0.3503], ["Al", 0.5642, 0.7336, 0.2189], ["O", 0.5261, 0.5518, 0.7462], ["O", 0.2584, 0.6201, 0.2146], ["Al", 0.5417, 0.9017, 0.4244], ["N", 0.9513, 0.6428, 0.2198], ["Al", 0.8257, 0.5891, 0.8882], ["O", 0.506, 0.2565, 0.2483], ["Al", 0.1937, 0.3317, 0.6356], ["Al", 0.4028, 0.0639, 0.9899], ["Al", 0.7039, 0.6982, 0.4335], ["Al", 0.8671, 0.9901, 0.9745], ["N", 0.6162, 0.295, 0.7315], ["O", 0.8901, 0.0629, 0.8187], ["O", 0.2262, 0.3627, 0.9226], ["O", 0.5844, 0.0198, 0.3391], ["O", 0.1883, 0.2281, 0.1268], ["Al", 0.943, 0.2079, 0.896], ["N", 0.2567, 0.4744, 0.5771], ["Al", 0.7042, 0.7857, 0.8668], ["O", 0.574, 0.7638, 0.9572], ["Al", 0.9374, 0.4096, 0.7288], ["Al", 0.5666, 0.6781, 0.6592], ["Zn", 0.8123, 0.3935, 0.4936]]}, "structure_after_r2scan": {"lattice_angstrom": [[11.521, -0.035, -0.005], [-0.035, 10.848, -0.168], [-0.005, -0.168, 11.396]], "sites_fractional": [["Al", 0.2958, 0.2636, 0.217], ["Al", 0.5775, 0.461, 0.4445], ["O", 0.0182, 0.919, 0.9584], ["Al", 0.3454, 0.0526, 0.606], ["N", 0.7099, 0.4135, 0.3674], ["O", 0.6438, 0.8698, 0.1692], ["O", 0.8581, 0.8372, 0.6288], ["Al", 0.0055, 0.8623, 0.582], ["Al", 0.7463, 0.2209, 0.6926], ["O", 0.7214, 0.9331, 0.947], ["Al", 0.6695, 0.3024, 0.2478], ["O", 0.9495, 0.5086, 0.8527], ["Al", 0.0842, 0.4361, 0.9076], ["O", 0.4908, 0.0871, 0.6625], ["N", 0.609, 0.8324, 0.7263], ["O", 0.4459, 0.504, 0.3664], ["Al", 0.8746, 0.6602, 0.6349], ["Al", 0.2255, 0.6474, 0.8996], ["O", 0.1519, 0.7892, 0.1293], ["Al", 0.3499, 0.7911, 0.4732], ["O", 0.22, 0.7697, 0.5566], ["O", 0.9851, 0.0384, 0.5534], ["O", 0.097, 0.2809, 0.5174], ["O", 0.3379, 0.1081, 0.2684], ["Al", 0.2069, 0.1926, 0.9691], ["Al", 0.1531, 0.6181, 0.5754], ["O", 0.9546, 0.2482, 0.2363], ["O", 0.7134, 0.403, 0.1356], ["Al", 0.4546, 0.6815, 0.0168], ["O", 0.3538, 0.5813, 0.9479], ["O", 0.7276, 0.1512, 0.2168], ["Al", 0.0921, 0.1251, 0.4836], ["Al", 0.5928, 0.4387, 0.8172], ["Zn", 0.8048, 0.5253, 0.2458], ["O", 0.0983, 0.9112, 0.7066], ["Al", 0.106, 0.6043, 0.1535], ["O", 0.4865, 0.7723, 0.3474], ["O", 0.8769, 0.4909, 0.6245], ["Al", 0.4941, 0.1091, 0.2468], ["Al", 0.9754, 0.6725, 0.3808], ["O", 0.3993, 0.8046, 0.1046], ["O", 0.0898, 0.0502, 0.337], ["O", 0.8724, 0.1376, 0.02], ["Al", 0.0385, 0.9962, 0.8214], ["O", 0.7795, 0.6699, 0.7655], ["Al", 0.3988, 0.5242, 0.2188], ["O", 0.3642, 0.2102, 0.9676], ["Al", 0.615, 0.4767, 0.0484], ["O", 0.7002, 0.5035, 0.9175], ["O", 0.1204, 0.5782, 0.991], ["N", 0.8774, 0.9568, 0.1776], ["O", 0.3571, 0.3892, 0.1389], ["Zn", 0.3655, 0.56, 0.6761], ["Al", 0.3641, 0.3831, 0.9819], ["O", 0.2733, 0.855, 0.3376], ["Al", 0.8428, 0.09, 0.5235], ["O", 0.7036, 0.6768, 0.2882], ["O", 0.2462, 0.0227, 0.0096], ["O", 0.4845, 0.3509, 0.5215], ["Al", 0.9613, 0.9525, 0.3221], ["Al", 0.8717, 0.1361, 0.1698], ["Al", 0.1591, 0.8879, 0.0098], ["O", 0.0241, 0.696, 0.6286], ["Al", 0.4856, 0.2514, 0.6483], ["O", 0.5041, 0.0436, 0.1055], ["Al", 0.7201, 0.8999, 0.6329], ["Al", 0.2254, 0.8166, 0.7216], ["O", 0.815, 0.7218, 0.9806], ["O", 0.0915, 0.3797, 0.7437], ["Zn", 0.1141, 0.4122, 0.3761], ["O", 0.5122, 0.405, 0.9481], ["O", 0.85, 0.6546, 0.4723], ["O", 0.2665, 0.3317, 0.354], ["O", 0.6667, 0.8449, 0.4899], ["N", 0.5235, 0.5916, 0.1345], ["O", 0.6285, 0.5965, 0.53], ["O", 0.864, 0.2783, 0.7854], ["O", 0.4282, 0.7049, 0.5796], ["O", 0.3211, 0.23, 0.65], ["O", 0.083, 0.5752, 0.4367], ["Zn", 0.8721, 0.7705, 0.1373], ["Al", 0.3543, 0.4104, 0.4559], ["O", 0.0938, 0.143, 0.8688], ["Al", 0.2872, 0.7752, 0.2025], ["Al", 0.0483, 0.3155, 0.1394], ["Al", 0.4905, 0.95, 0.7523], ["O", 0.4157, 0.9422, 0.4983], ["O", 0.0981, 0.4499, 0.2053], ["O", 0.7374, 0.0598, 0.6336], ["Al", 0.7235, 0.99, 0.2594], ["Al", 0.5838, 0.9182, 0.0263], ["O", 0.4881, 0.9759, 0.9027], ["O", 0.0024, 0.8322, 0.4176], ["O", 0.2218, 0.6439, 0.7422], ["O", 0.8275, 0.2453, 0.5572], ["O", 0.2214, 0.8077, 0.8896], ["O", 0.337, 0.9326, 0.7147], ["O", 0.2304, 0.0608, 0.5023], ["O", 0.826, 0.0132, 0.3876], ["O", 0.0032, 0.3279, 0.9905], ["Al", 0.2431, 0.0123, 0.351], ["Al", 0.5765, 0.7308, 0.2224], ["O", 0.5201, 0.5605, 0.7454], ["O", 0.2695, 0.6161, 0.2194], ["Al", 0.5413, 0.9043, 0.424], ["N", 0.9513, 0.6411, 0.2217], ["Al", 0.8271, 0.5896, 0.8921], ["O", 0.5219, 0.2643, 0.257], ["Al", 0.1947, 0.3343, 0.6329], ["Al", 0.3966, 0.0583, 0.9963], ["Al", 0.7094, 0.694, 0.4378], ["Al", 0.8672, 0.978, 0.9755], ["N", 0.6157, 0.305, 0.7242], ["O", 0.8959, 0.0432, 0.8264], ["O", 0.2217, 0.3621, 0.9258], ["O", 0.5854, 0.0242, 0.3394], ["O", 0.1758, 0.2249, 0.1235], ["Al", 0.9406, 0.1999, 0.8972], ["N", 0.2581, 0.4758, 0.5703], ["Al", 0.6991, 0.784, 0.8681], ["O", 0.572, 0.7592, 0.9562], ["Al", 0.9413, 0.4048, 0.7289], ["Al", 0.5598, 0.682, 0.6512], ["Zn", 0.8133, 0.4054, 0.492]]}, "run_times": ["r²SCAN and HSE06 on the channel's crystal in our DFT code (8 atoms): 8 s on 16 vCPUs (Intel Xeon).", "melt, quench and vibrations of the glass with PET-MAD, 6 runs (124 atoms): 5,205 to 5,623 s each on 4 vCPUs (AMD EPYC).", "r²SCAN relaxation of the glass in our DFT code, 6 runs (124 atoms): 163 to 398 s each on 16 vCPUs (Intel Xeon).", "levels of the glass in our DFT code, once with HSE06 and twice with dielectric-dependent PBE0, 6 runs (124 atoms): 211 to 761 s each on 16 vCPUs (Intel Xeon).", "melt and quench of the insulator on the channel with PET-MAD, 10 runs (296 atoms): 1,237 to 4,308 s each on 16 vCPUs (AMD EPYC).", "r²SCAN relaxation of the stack in our DFT code, 10 runs (392 atoms): 179 to 520 s each on 16 vCPUs (Intel Xeon)."]}